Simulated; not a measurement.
{"formula": "Rb2SiCl5F", "space_group": "I4mm", "property": "spin–orbit splittings at the band edges", "method": {"name": "r²SCAN with spin–orbit coupling", "program": "dft", "known_error": "In our tests on 11 semiconductors with no atom heavier than tellurium, r²SCAN's split-off energies were typically 5% under the measured ones (in Carrier and Wei, arXiv:cond-mat/0403409), while its gaps are usually too narrow, and its spin splittings have had only one test against measurement (Sakano et al., arXiv:1205.3005)."}, "notes": ["The bands, and so the gap, were made self-consistent with spin–orbit coupling, with no atom moved.", "The remaining notes are on the crystal's structure and ground state.", "The gap of a halide in r²SCAN+rVV10 is typically 25 to 35% too narrow, by our tests."], "values": {"r²SCAN_gap_without_the_coupling_eV": 4.15, "r²SCAN_gap_with_the_coupling_eV": 4.14, "valence_top_at": "Γ", "conduction_bottom_at": "Γ", "valence_spin_splitting_meV": 0, "valence_spin_splitting_coefficient_α_eV_Å": "under 0.05", "conduction_spin_splitting_meV": 0, "conduction_spin_splitting_coefficient_α_eV_Å": "under 0.05"}, "structure": {"cell": {"a": 6.874, "c": 9.479}, "sites": [["Rb", "4b", 0, 0.5, 0], ["Si", "2a", 0, 0, 0.2476], ["Cl", "2a", 0, 0, 0.4815], ["Cl", "8c", 0.2304, 0.2304, 0.2486], ["F", "2a", 0, 0, 0.0736]], "relaxed_in": "r²SCAN+rVV10", "starting_structure": "a calculated one from the Alexandria database"}, "ground_state": {"method": "r²SCAN+rVV10", "program": "dft", "energy_above_hull_meV_per_atom": 12, "magnetic_order": "none"}, "notes_on_the_results": {"notes": ["Without the coupling, the valence edge at Γ has three levels within 169 meV. With it, the second pair of levels there lies 147 meV lower than the first, and the third 202 meV lower. The closest fit to one threefold level has a split-off energy of 72 meV. That doesn't count as a value, since unrelated levels can fit an energy so far under their spread by chance.", "Without the coupling, the conduction edge isn't a threefold level that lies clear of the other bands, so it gets no split-off energy.", "Spins at the valence edge: the band's two branches lie within 1 meV of each other. Near Γ they have no splitting that is linear in k, or one with a coefficient under 0.05 eV Å. The fit gives about 0.005, which is too small to be resolved here.", "Spins at the conduction edge: the band's two branches lie within 1 meV of each other. Near Γ they have no splitting that is linear in k, or one with a coefficient under 0.05 eV Å."]}, "run_times": {"this_property": ["r²SCAN single point, 2 runs (9 atoms): 10 s (75 k-points) and 19 s (192 k-points) on 4 vCPUs (Intel Xeon).", "r²SCAN single point with band energies, 2 runs (9 atoms, 75 k-points): 13 s (bands at 3 k-points) and 20 s (bands at 34 k-points) on 4 vCPUs (Intel Xeon).", "r²SCAN+SOC single point with band energies (9 atoms, 75 k-points, with a search for the band edges over many further k-points): 34 s on 16 vCPUs (Intel Xeon).", "Together these used 13 vCPU-minutes."]}}